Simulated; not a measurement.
{"formula": "MnTh2N3", "space_group": "Immm", "property": "orbital make-up of the electronic states", "method": {"name": "r²SCAN, with Löwdin's projections of the states", "program": "our DFT code", "known_error": "In our tests on 61 crystals, our DFT code and VASP agreed within 0.05 eV on a centre and 1 point on a share nine times in ten, but another choice of orbitals often changes a share by 10 to 60% of itself, and typically moves a centre by 0.1 eV, or by 0.3 for an early metal's d and 0.7 for a metal's p."}, "notes": ["Our DFT code projects the states on free atoms' orbitals, made orthogonal by Löwdin's method, and our own script averages over energy, so counts and shares are approximate.", "A shell's centre is the mean energy of the middle 80% of its filled states, over all its element's atoms, and its marks are the means around their 10% and 90% points. Its count includes its share of the bonds, so a formally empty shell has one too.", "What a shell has below the lowest energy that is counted, as in the 2s bands of N, O and F, is left out, so its count can be short.", "Energies are from the Fermi level, and states are counted down to −12 eV. A shell may have gaps between its marks, so its centre is a mean and needn't be a level. Weight in a distant band can pull a mark far out, and the centre too.", "Densities of states are of both spins, and are converged to about 5%, except beside narrow peaks and in dips. Those at the Fermi level are averaged over about 0.1 eV, so beside a steep edge they take in its tail.", "The rest of the states lies in shells that aren't named, such as most elements' outer s, or in no orbital, as between the atoms. Most metals' empty p shells aren't projected on, so their neighbours' counts and shares take in part of that weight.", "The d shell of Th is wide enough to take in part of the neighbours' states, so its weight in the filled states and at the Fermi level can be too high.", "The f shell of Th is empty in the free atom, so its count is mixed in from other states, and its weight in the filled states and at the Fermi level depends much on the projection.", "These states are calculated without spin–orbit coupling, which would split Th 5f and Th 6d.", "The remaining notes are on the crystal's structure and ground state.", "r²SCAN can give a metal moments that are too large, or that the real one lacks, and can choose the wrong order."], "structure": {"cell": {"a": 3.561, "b": 3.805, "c": 12.781}, "sites": [["Mn", "2a", 0, 0, 0], ["Th", "4i", 0, 0, 0.3546], ["N", "2d", 0.5, 0, 0.5], ["N", "4i", 0, 0, 0.1633]], "relaxed_in": "r²SCAN", "starting_structure": "a calculated one from the Materials Project"}, "values": {"filled_shells": {"Mn 3d": {"electrons_per_atom": 5.4, "centre_eV": -3.31, "lower_mark_eV": -5.8, "upper_mark_eV": -1.3}, "Th 6d": {"electrons_per_atom": 1.9, "centre_eV": -3.86, "lower_mark_eV": -5.9, "upper_mark_eV": -1.0}, "Th 5f": {"electrons_per_atom": 0.6, "centre_eV": -2.94, "lower_mark_eV": -5.3, "upper_mark_eV": -0.4}, "N 2p": {"electrons_per_atom": 4.0, "centre_eV": -4.21, "lower_mark_eV": -6.1, "upper_mark_eV": -2.4}}, "states_at_the_fermi_level_per_eV_per_atom": 0.25, "mean_states_per_eV_per_atom_in_ranges_from_the_fermi_level": {"−1.5 to 0 eV": 0.17, "−0.3 to 0 eV": 0.35, "0 to 0.3 eV": 0.2, "0 to 1.5 eV": 0.61}, "shares_at_the_fermi_level_percent": {"Mn 3d": 40, "Th 6d": 29, "Th 5f": 20, "N 2p": 7, "the rest": 4}, "states_at_the_fermi_level_per_eV_per_atom_of_its_element": {"Mn 3d": 0.6, "Th 6d": 0.21, "Th 5f": 0.15, "N 2p": 0.037}}, "ground_state": {"method": "r²SCAN", "program": "our DFT code", "energy_above_hull_meV_per_atom": 0, "magnetic_order": "antiferromagnetic"}, "notes_on_the_results": {"notes": ["Within 1.5 eV of the Fermi level the density of states, per eV and atom and averaged over about 0.1 eV, is highest (1.02) at +1.20 eV. Within 1.5 eV of the Fermi level it is lowest (0.054) at −0.65 eV."]}, "run_times": {"this_property": ["Our DFT code, r²SCAN single point with density of states (12 atoms, 500 k-points, 3,249-point k-mesh for the density of states, spin-polarised): 1.8 min on 16 vCPUs (AMD EPYC)."]}}